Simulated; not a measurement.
{"formula": "Ac(HF)(BF4)2F", "space_group": "P2_1/m", "property": "relaxed structure and formation energy", "method": {"name": "r²SCAN", "program": "dft", "known_error": "On oxides and halides in our tests, it missed measured formation enthalpies by 0.07 eV per atom and volumes by 1% on average."}, "notes": ["The values with spin–orbit coupling rest on a further run, with no atom moved. All the others leave it out.", "The hull is built from a list of measured and predicted phases of these elements, in the same method. Most of those were relaxed by a learned potential and then loosely by DFT, which in a few left the potential's cell as it was.", "A label such as B1 counts that element's sites, in the structure's order.", "The formation energy is relative to fcc Ac, α-rhombohedral B, H₂ molecules and F₂ molecules.", "Our list of phases has no other structure of this formula, so none was compared.", "Actinium has no stable isotope, so this crystal is radioactive.", "The gap of a halide in r²SCAN is typically 25 to 35% too narrow, by our tests."], "structure": {"cell": {"a": 7.436, "b": 6.179, "c": 8.927, "beta": 112.6}, "sites": [["Ac", "2e", 0.2385, 0.25, 0.1603], ["B", "2e", 0.4226, 0.25, 0.8088], ["B", "2e", 0.7403, 0.25, 0.5488], ["H", "2e", 0.9474, 0.25, 0.3734], ["F", "2a", 0, 0, 0], ["F", "2e", 0.2868, 0.25, 0.8847], ["F", "2e", 0.3326, 0.25, 0.6444], ["F", "2e", 0.5872, 0.25, 0.3964], ["F", "2e", 0.9183, 0.25, 0.5302], ["F", "2e", 0.9589, 0.25, 0.2697], ["F", "4f", 0.2723, 0.5653, 0.3647], ["F", "4f", 0.4569, 0.5652, 0.1356]], "relaxed_in": "r²SCAN", "before_relaxation": {"source": "a guess, made by putting other elements into another crystal's structure, and relaxing or resizing it with learned potentials", "space_group": "P2_1/m", "cell": {"a": 7.357, "b": 6.099, "c": 9.009, "beta": 112.17}, "sites": [["Ac", "2e", 0.238, 0.25, 0.161], ["B", "2e", 0.4318, 0.25, 0.8147], ["B", "2e", 0.7378, 0.25, 0.5531], ["H", "2e", 0.9386, 0.25, 0.3707], ["F", "2a", 0, 0, 0], ["F", "2e", 0.2843, 0.25, 0.8794], ["F", "2e", 0.3568, 0.25, 0.6516], ["F", "2e", 0.5818, 0.25, 0.4039], ["F", "2e", 0.9161, 0.25, 0.5313], ["F", "2e", 0.9617, 0.25, 0.2727], ["F", "4f", 0.2723, 0.5634, 0.3592], ["F", "4f", 0.4465, 0.5634, 0.1248]]}}, "values": {"formation_energy_eV_per_atom": -3.318, "energy_above_hull_meV_per_atom": 0, "cohesive_energy_eV_per_atom": 5.25, "band_gap_eV": 8.71, "gap_is_direct": false, "least_direct_gap_eV": 8.72, "density_g_per_cm3": 3.86, "volume_Å3_per_atom": 13.52, "magnetic_order": "none", "formation_energy_with_spin_orbit_eV_per_atom": -3.316, "band_gap_with_spin_orbit_eV": 8.69, "least_direct_gap_with_spin_orbit_eV": 8.7, "dimensions_of_bonding": 3, "is_polar": false, "nearest_neighbours_Å": {"H–F": 0.96, "B–F": 1.36, "Ac–F": 2.37}, "neighbours": {"Ac": "9 F at 2.37 to 2.64 Å", "B1 and B2": "4 F at 1.36 to 1.42 Å", "H": "1 F at 0.96 Å, facing 1 F at 1.50 Å (F–H···F 177°)", "F1": "2 Ac at 2.37 Å (180° apart)", "F2, F4, F7 and F8": "1 B at 1.40 to 1.42 Å and 1 Ac at 2.60 to 2.64 Å", "F3 and F5": "1 B at 1.36 to 1.40 Å", "F6": "1 H at 0.96 Å and 1 Ac at 2.61 Å"}, "lowest_mixture_of_other_formulas": [{"formula": "Ac(BF4)3", "space_group": "P6_3/m", "share_of_atoms": 0.762, "formation_energy_eV_per_atom": -3.459, "structure_is_from": "Alexandria"}, {"formula": "Ac(HF2)3", "space_group": "Pm-3", "share_of_atoms": 0.238, "formation_energy_eV_per_atom": -2.858, "structure_is_from": "our own calculations"}], "energy_above_that_mixture_meV_per_atom": -2}, "notes_on_the_results": {"notes": ["DFT reaches this structure both by itself and after a learned potential has taken the relaxation's first steps. No distortion of lower symmetry was looked for, except any that an order of spins or orbitals brings, so the crystal may be unstable against one.", "Through its 9 F, Ac shares corners with 2 Ac and 6 B. Through its 4 F, each B shares corners with 3 Ac.", "No moments survive from a start with parallel spins.", "The band gap is indirect, from the zone-boundary point k = (0.5, 0, 0) to Γ. The least direct gap lies at Γ. Here k is in the reciprocal axes of the conventional cell."]}, "run_times": {"relaxation_and_ground_state": ["The learned potential PET-MAD, first guess at the structure, which DFT may not use (28 atoms): 16 s on 4 vCPUs (AMD EPYC).", "r²SCAN single point, 3 runs (28 atoms): from 11 s (24 k-points, spin-polarised) to 23 s (30 k-points, spin-polarised) on 16 vCPUs, summing to 45 s.", "r²SCAN single point (28 atoms, 24 k-points): 22 s on 4 vCPUs (Intel Xeon).", "r²SCAN relaxation, 2 runs (28 atoms): 34 s (24 k-points, 7 steps) and 48 s (30 k-points, 12 steps) on 16 vCPUs (Intel Xeon).", "r²SCAN single point with band energies, 2 runs (28 atoms, 24 k-points): 9 s (bands at 25 k-points) and 11 s (bands at 70 k-points) on 16 vCPUs (AMD EPYC).", "r²SCAN+SOC single point with band energies (28 atoms, 24 k-points, bands at 13 k-points): 76 s on 16 vCPUs (AMD EPYC).", "Together these used 62 vCPU-minutes."]}}